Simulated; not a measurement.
{"film": "amorphous sp²-bonded BN", "guest": "Ti", "method": "Plane-wave PAW DFT in our DFT code, at Γ, in fixed periodic cells with one added atom of the guest. Many starts were proposed by a learned potential, and r²SCAN found every structure here, with a cutoff of 330 eV, coarse grids and a held total spin. Energies are single points at those structures, with a free spin and the program's search for lower electronic states, in r²SCAN, r²SCAN+rVV10 and PBEsol at 570 eV, and in HSE06 and DD-PBE0 at 510 eV. (The cutoffs are smooth, and the program's warnings quote their upper ends, 10% higher.) Another method may prefer another site, spin or path than r²SCAN's. DD-PBE0 is PBE0 with 1/ε∞ of exact exchange, here 0.27. A full shell with a wide gap was tested for a magnetic state only in r²SCAN. There is no spin–orbit coupling, and no thermal or zero-point term. A cell's highest filled and lowest empty Kohn–Sham levels are given where they lie at the guest, shifted for its images, which can put them outside the gap.", "cells": "The film is modelled by 5 periodic cells, with no surface, which were chosen from 12 for a low energy and a wide gap. Each was built from chosen groups, with no dangling bond, by Wooten, Winer and Weaire's bond switching on our own rough springs, at a chosen 2.1 g/cm³, so its chemistry is assumed, and a deposited film has more defects. The learned potential PET-MAD-S 1.6 then relaxed each, with or without a brief anneal, and kept whichever of 20 or more local disturbances lowered it, and r²SCAN+rVV10 relaxed it to zero stress. This record uses 3 of them.", "check_against_measurements": "We found no measured energy of solution or charge level to check these against. Ten ions' bonds in silica, two silicate glasses and As₂Se₃ were a mean of 3.7% from those in X-ray absorption, and mostly too long, which missed our mark of 3%. The measured ions have compensating charges nearby, which these lack, and six are in a glass of another composition.", "known_errors": "Cells scatter by a median 0.14 eV, and in 10 trials another seed's first search moved the stablest energy by a mean of 0.15 eV (each about 6% of a typical one), and at worst by 0.65 eV. In cells four times as large, 9 energies at charge +1 moved by a mean of 0.02 eV (about 1%), 16 at +2 by 0.10 eV (2%), and 10 at higher charges by 0.25 eV (5%), and at worst by 0.53 eV. About a tenth of charged sites have a potential that is centred away from the guest, and can be further off. VASP's r²SCAN, at the same structures, differed from 21 energies of solution by a mean of 0.04 eV (1.5%). A search twice as hard found a site over 0.1 eV lower for 16 of 81 charges, and ended that much higher for 3. Real films have rarer and deeper sites, and other defects, than a few small cells do, and their density may differ.", "film_alone": {"atoms_in_a_cell": {"B": 66, "N": 66}, "density_g_per_cm3": 2.14, "r²SCAN_permittivity_at_Γ_as_a_median_of_three_cells": {"static": 5.74, "optical": 3.69}, "gap_at_Γ_eV": {"r²SCAN": 2.53, "r²SCAN+rVV10": 2.5, "PBEsol": 1.99, "HSE06": 3.39, "DD-PBE0": 4.33}, "flaws_summed_over_these_cells": {"B with 4 bonds": 2}}, "definitions": "An energy of solution is that of moving one atom from its own crystal (hcp Ti, relaxed in each semilocal method on a dense mesh), or from the vacuum, to the lowest site found in a cell. Any electrons go to or from the middle of that method's gap. A real contact sets another Fermi level, and each eV higher adds the charge × 1 eV, so a negative energy needn't mean that the metal dissolves. A charge is the whole cell's, and needn't be the guest's oxidation state. Its images are corrected by Kumagai and Oba's scheme. Charges from 0 to +3 were tried. A learned potential relaxed over 100 starts in a cell, in its voids and its bonds, and at each charge r²SCAN relaxed the lowest few and some others. The guest replaces no atom, so a slow reaction with the film could end lower. A charge has values only if r²SCAN leaves no loose electron, hole or spin in the film in at least half of the cells, though the film's own bonds may take up or give a pair of electrons. A level under 0 or over the gap lies in a band. Two of the film's atoms count as bonded up to 0.33 Å over their covalent radii's sum, unless both are Si, Ge, B or P and they share two or more N, O or C neighbours. A bond is listed as broken or made only if their distance also changes by over 0.5 Å, and a metal's contacts with metals, Si or Ge aren't listed.", "stablest_charge_at_mid-gap": {"r²SCAN": "0", "r²SCAN+rVV10": "0", "PBEsol": "0", "HSE06": "0"}, "its_mean_energy_of_solution_eV": {"from_the_free_atom": {"r²SCAN+rVV10": -7.19, "PBEsol": -7.77, "HSE06": -6.43, "DD-PBE0": -6.37}}, "references'_moments_μB": {"the_free_atom": {"r²SCAN": 4.0, "r²SCAN+rVV10": 4.0, "PBEsol": 4.0, "HSE06": 2.0, "DD-PBE0": 2.0}}, "mean_charge_levels_over_the_valence_edge_eV": {"r²SCAN": {"+3/+2": -0.26}, "r²SCAN+rVV10": {"+3/+2": -0.26}, "PBEsol": {"+3/+2": -0.54, "+2/0": 0.61}, "HSE06": {"+3/+2": 0.38, "+2/+1": 1.11, "+1/0": 1.57}, "DD-PBE0": {"+3/+2": 0.88, "+2/+1": 1.54, "+1/0": 2.1}}, "methods_agree_on": {"the_stablest_charge": true, "the_sign_from_its_crystal": true, "the_sign_from_the_free_atom": true}, "by_charge": {"0": {"mean_from_the_free_atom_eV": {"r²SCAN+rVV10": -7.19, "PBEsol": -7.77, "HSE06": -6.43, "DD-PBE0": -6.37}, "r²SCAN_lowest_sites": {"cell 1": {"film's_bonds_changed": {"broken": {"B–N": 10}, "made": {"B–N": 10}}, "neighbours_Å": "N 1.82, N 1.99, N 2.10, N 2.21, N 2.39", "guest's_Bader_charge_e": 2.09, "cell's_moment_μB": 0, "lowest_empty_level": {"over_the_film's_valence_edge_eV": 1.72, "share_on_the_guest": 0.7}, "atoms_within_3.6_Å_of_the_guest_xyz": "N -1.35 -1.21 -0.02; N 1.21 -0.98 1.24; N 0.36 -0.09 -2.06; N -0.57 1.45 1.56; N -1.16 1.68 -1.25; B 2.48 -0.62 0.67; B -0.21 1.18 -2.36; B -2.55 -0.97 -0.74; B 0.19 2.64 1.19; N 2.83 0.85 0.58; B 0.78 -2.07 2.10; B -1.59 -1.12 2.42; B -2.26 -1.91 1.05; B -2.55 1.26 -1.49; B -1.71 1.35 2.39; B 0.32 -1.08 -3.14; N -2.83 -0.13 -1.83; N -0.56 -2.05 2.63; B -0.93 3.13 -0.97"}, "cell 2": {"from_its_crystal_eV": -1.18, "film's_bonds_changed": {"broken": {"B–N": 4}, "made": {"B–B": 1, "B–N": 3}}, "neighbours_Å": "N 2.08, N 2.22, B 2.31, N 2.39, N 2.48", "guest's_Bader_charge_e": 1.52, "cell's_moment_μB": 2.0, "guest's_Hirshfeld_moment_μB": 1.61, "highest_filled_level": {"over_the_film's_valence_edge_eV": 0.97, "share_on_the_guest": 0.75}, "lowest_empty_level": {"over_the_film's_valence_edge_eV": 2.35, "share_on_the_guest": 0.66}, "atoms_within_3.6_Å_of_the_guest_xyz": "N 1.19 -1.42 0.95; N -1.09 -1.28 1.45; B -0.21 0.43 -2.26; N -0.83 1.18 1.90; N -1.60 0.58 -1.81; B -0.73 -0.20 2.39; N 0.40 -0.86 -2.36; B 0.10 -2.13 1.47; N 0.63 1.58 -2.31; B 1.86 -0.93 -2.16; B 0.37 2.06 2.20; B -2.52 -0.58 -1.98; B 2.41 -2.05 1.23; B -2.41 -1.87 1.53; N 1.38 1.32 2.85; B -2.20 1.97 -1.79; N 2.70 0.26 -2.21"}, "cell 3": {"from_its_crystal_eV": -1.89, "film's_bonds_changed": {"broken": {"B–N": 9}, "made": {"B–N": 10, "B–B": 1}}, "neighbours_Å": "N 2.00, N 2.04, B 2.16, N 2.26, N 2.39, N 2.41, N 2.50", "guest's_Bader_charge_e": 1.84, "cell's_moment_μB": 0, "highest_filled_level": {"over_the_film's_valence_edge_eV": 0.29, "share_on_the_guest": 0.32}, "lowest_empty_level": {"over_the_film's_valence_edge_eV": 1.89}}}}, "+1": {"mean_from_its_crystal_eV": {"r²SCAN": -1.62, "r²SCAN+rVV10": -1.73, "PBEsol": -1.47}, "mean_from_the_free_atom_eV": {"r²SCAN": -6.26, "r²SCAN+rVV10": -6.61, "PBEsol": -7.3, "HSE06": -6.31, "DD-PBE0": -6.3}, "r²SCAN_lowest_sites": {"cell 1": {"from_its_crystal_eV": -2.98, "charge_correction_in_that_eV": 0.2, "film's_bonds_changed": {"broken": {"B–N": 6}, "made": {"B–B": 2, "B–N": 7}}, "neighbours_Å": "N 1.98, N 2.00, N 2.21, N 2.24, N 2.33, B 2.38, N 2.39", "guest's_Bader_charge_e": 1.84, "cell's_moment_μB": 1.0, "guest's_Hirshfeld_moment_μB": 0.82, "highest_filled_level": {"over_the_film's_valence_edge_eV": 0.54, "share_on_the_guest": 0.73}, "lowest_empty_level": {"share_on_the_guest": 0.64}, "atoms_within_3.6_Å_of_the_guest_xyz": "N 1.40 -0.32 1.37; N -1.68 -0.60 0.88; N 1.49 0.77 -1.45; N 0.59 -1.87 -1.08; N 0.97 1.96 0.82; B 1.07 0.93 1.88; B -0.35 -1.19 -2.04; N -1.64 -0.77 -1.55; B -2.39 -0.99 -0.28; B 1.87 2.02 -0.40; B 1.81 -1.65 1.51; B 2.76 0.40 -0.93; B 0.42 -3.01 -0.07; N 0.84 -2.75 1.30; B -2.41 -0.55 2.11; B 1.25 1.89 -2.36; B 2.13 -2.09 -1.45; N -0.02 -0.51 -3.32; N 0.48 1.21 3.18; B 0.42 3.25 1.18; B -0.95 1.01 3.22; N 3.27 -1.02 -0.98"}, "cell 2": {"charge_correction_in_that_eV": 0.35, "film's_bonds_changed": {"broken": {"B–N": 4}, "made": {"B–N": 3}}, "neighbours_Å": "N 2.08, N 2.22, B 2.30, N 2.41, N 2.47", "guest's_Bader_charge_e": 1.53, "cell's_moment_μB": 1.0, "guest's_Hirshfeld_moment_μB": 1.6, "highest_filled_level": {"over_the_film's_valence_edge_eV": 0.4, "share_on_the_guest": 0.74}, "atoms_within_3.6_Å_of_the_guest_xyz": "N 1.18 -1.41 0.97; N -1.10 -1.27 1.45; B -0.22 0.46 -2.24; N -0.85 1.20 1.91; N -1.60 0.61 -1.78; B -0.75 -0.19 2.39; N 0.38 -0.84 -2.34; B 0.10 -2.12 1.48; N 0.62 1.60 -2.29; B 1.84 -0.91 -2.16; B 0.35 2.05 2.18; B -2.52 -0.56 -1.96; B 2.40 -2.05 1.24; B -2.43 -1.86 1.54; N 1.35 1.36 2.88; B -2.20 2.00 -1.75; N 2.69 0.28 -2.20"}, "cell 3": {"from_its_crystal_eV": -1.18, "charge_correction_in_that_eV": 0.22, "film's_bonds_changed": {"broken": {"B–N": 8}, "made": {"B–N": 10, "B–B": 2}}, "neighbours_Å": "N 1.89, N 2.00, N 2.18, N 2.35, N 2.41, B 2.46, N 2.55", "guest's_Bader_charge_e": 1.83, "cell's_moment_μB": 1.0, "guest's_Hirshfeld_moment_μB": 0.8, "highest_filled_level": {"share_on_the_guest": 0.68}}}}, "+2": {"mean_from_its_crystal_eV": {"r²SCAN+rVV10": -1.15, "PBEsol": -1.17}, "mean_from_the_free_atom_eV": {"r²SCAN+rVV10": -6.03, "PBEsol": -6.99, "HSE06": -5.72, "DD-PBE0": -5.68}, "r²SCAN_lowest_sites": {"cell 1": {"charge_correction_in_that_eV": 1.25, "film's_bonds_changed": {"broken": {"B–N": 10}, "made": {"B–N": 11}}, "neighbours_Å": "N 1.87, N 1.98, N 2.08, N 2.11, N 2.46", "guest's_Bader_charge_e": 2.16, "cell's_moment_μB": 0, "lowest_empty_level": {"over_the_film's_valence_edge_eV": 0.08, "share_on_the_guest": 0.74}, "atoms_within_3.6_Å_of_the_guest_xyz": "N -1.43 -1.20 -0.03; N 1.23 -1.05 1.13; N 0.33 -0.06 -2.05; N -0.59 1.36 1.50; N -1.21 1.70 -1.29; B 2.50 -0.67 0.56; B -0.22 1.24 -2.36; B 0.15 2.59 1.15; B -2.60 -0.91 -0.83; N 2.82 0.80 0.52; B 0.84 -2.16 1.96; B -1.73 1.28 2.35; B -2.27 -2.17 0.58; N -0.49 -1.96 2.55; B -2.59 1.28 -1.56; B -0.56 -0.76 3.16; B 0.27 -1.06 -3.12; B -1.00 3.14 -0.97; N -2.85 -0.11 -1.93; N 1.53 2.80 1.62"}, "cell 2": {"from_its_crystal_eV": 0.59, "charge_correction_in_that_eV": 1.3, "film's_bonds_changed": {"broken": {"B–N": 4}, "made": {"B–N": 4}}, "guest's_Bader_charge_e": 1.82, "cell's_moment_μB": 2.0, "guest's_Hirshfeld_moment_μB": 0.94, "lowest_empty_level": {"over_the_film's_valence_edge_eV": -0.34, "share_on_the_guest": 0.74}}, "cell 3": {"from_its_crystal_eV": -0.61, "charge_correction_in_that_eV": 0.93, "film's_bonds_changed": {"broken": {"B–N": 8}, "made": {"B–N": 11, "B–B": 1}}, "neighbours_Å": "N 1.85, N 1.94, N 2.06, N 2.27, N 2.42, B 2.48, N 2.48", "guest's_Bader_charge_e": 2.07, "cell's_moment_μB": 0, "lowest_empty_level": {"over_the_film's_valence_edge_eV": 0.32, "share_on_the_guest": 0.7}, "atoms_within_3.6_Å_of_the_guest_xyz": "N 1.34 0.12 1.27; N 0.21 1.17 -1.53; N -1.37 1.54 0.14; N -0.81 -0.20 2.11; B -1.07 1.73 -1.28; N -2.24 -0.87 0.26; B -1.48 -1.34 1.47; N 0.43 -1.92 -1.50; B 0.68 -0.54 2.48; B -2.64 0.78 0.51; B 2.48 0.99 1.33; B 0.98 -3.07 -0.70; N 2.64 2.00 0.28; B -1.60 2.78 0.92; B 0.71 2.10 -2.50; B 1.70 2.86 -0.43; B 1.63 -1.69 -2.41; B -1.78 0.60 2.80; B -0.78 -2.56 -2.11; B -2.71 -2.01 -0.58; N -0.98 -2.59 2.01; B 0.23 -2.21 2.72; N 2.80 -1.11 -1.86"}}}, "+3": {"r²SCAN_lowest_sites": {"cell 1": {"charge_correction_in_that_eV": 2.1, "film's_bonds_changed": {"broken": {"B–N": 10}, "made": {"B–N": 11}}, "neighbours_Å": "N 1.86, N 1.97, N 2.07, N 2.12, N 2.44", "guest's_Bader_charge_e": 2.17, "cell's_moment_μB": 1.0}, "cell 2": {"from_its_crystal_eV": 1.78, "charge_correction_in_that_eV": 2.52, "film's_bonds_changed": {"broken": {"B–N": 4}, "made": {"B–N": 5}}, "guest's_Bader_charge_e": 1.83, "cell's_moment_μB": 1.0, "guest's_Hirshfeld_moment_μB": 0.93, "lowest_empty_level": {"over_the_film's_valence_edge_eV": -0.86, "share_on_the_guest": 0.74}}, "cell 3": {"charge_correction_in_that_eV": 2.35, "film's_bonds_changed": {"broken": {"B–N": 3}, "made": {"B–N": 5}}, "neighbours_Å": "N 1.90, N 2.01, N 2.21, N 2.35, N 2.36", "guest's_Bader_charge_e": 1.82, "cell's_moment_μB": 1.0, "guest's_Hirshfeld_moment_μB": 0.86, "highest_filled_level": {"over_the_film's_valence_edge_eV": -1.32, "share_on_the_guest": 0.75}, "lowest_empty_level": {"over_the_film's_valence_edge_eV": -0.09, "share_on_the_guest": 0.59}}}}}, "doubts": ["Some of these results are doubtful; see the notes after them."], "notes_on_the_results": {"doubts": ["No lower charge than the stablest was tried.", "At charge 0 in cell 1, the guest binds to or undoes a flaw of the cell's own (B with 4 bonds), which may hold some of the charge, and may be rarer in a real film.", "At charge 0 in cell 2, the film ends 2.20 eV lower in r²SCAN once the guest is taken out again, and that gain isn't counted.", "At charge 0 in cell 3, a site that was lower only by the film's own settling was passed over.", "At charge 0 in cell 3, the film ends 1.64 eV lower in r²SCAN once the guest is taken out again, and that gain isn't counted.", "At charge 0, the cells' sites rank quite differently in PBEsol than in r²SCAN, so the mean there is probably too high, and its levels unsure.", "At charge +1 in cell 2, in r²SCAN, r²SCAN+rVV10, HSE06 and DD-PBE0, much of the spin lies in the film, away from the guest.", "At charge +1 in cell 2, the film ends 2.20 eV lower in r²SCAN once the guest is taken out again, and that gain isn't counted.", "At charge +1 in cell 3, the film ends 5.41 eV lower in r²SCAN once the guest is taken out again, and that gain isn't counted.", "At charge +1, the cells' sites rank quite differently in PBEsol than in r²SCAN, so the mean there is probably too high, and its levels unsure.", "At charge +2 in cell 1, the guest binds to or undoes a flaw of the cell's own (B with 4 bonds), which may hold some of the charge, and may be rarer in a real film.", "At charge +2 in cell 1, the film ends 0.08 eV lower in r²SCAN once the guest is taken out again, and that gain isn't counted.", "At charge +2 in cell 2, in r²SCAN, r²SCAN+rVV10, PBEsol, HSE06 and DD-PBE0, much of the spin lies in the film, away from the guest.", "At charge +2 in cell 2, the film ends 2.20 eV lower in r²SCAN once the guest is taken out again, and that gain isn't counted.", "At charge +2 in cell 3, the film ends 5.41 eV lower in r²SCAN once the guest is taken out again, and that gain isn't counted.", "At charge +2, the cells' sites rank quite differently in PBEsol than in r²SCAN, so the mean there is probably too high, and its levels unsure.", "At charge +3 in cell 1, in r²SCAN, r²SCAN+rVV10, PBEsol, HSE06 and DD-PBE0, a hole lies in the film, or in a new bond between its anions.", "At charge +3 in cell 1, the guest binds to or undoes a flaw of the cell's own (B with 4 bonds), which may hold some of the charge, and may be rarer in a real film.", "At charge +3 in cell 1, the film ends 0.08 eV lower in r²SCAN once the guest is taken out again, and that gain isn't counted.", "At charge +3 in cell 2, the film ends 2.20 eV lower in r²SCAN once the guest is taken out again, and that gain isn't counted.", "At charge +3 in cell 3, a site that was lower only by the film's own settling was passed over.", "At charge +3, the cells' sites rank quite differently in DD-PBE0 than in r²SCAN, so the mean there is probably too high, and its levels unsure."]}, "run_times": ["the guest's starting places, by geometry alone, 3 runs: 12 to 13 s each on 4 vCPUs (AMD EPYC 9755).", "relaxations with a learned potential, and not DFT, 24 runs (133 atoms): 4 to 37 s each on one shared H100.", "relaxations at each charge, in r²SCAN at the searches' cutoff, in our DFT code, 3 runs (133 atoms): 218 to 247 s each on one H100.", "single points in r²SCAN, then r²SCAN+rVV10, then PBEsol, with the search for lower states, in our DFT code, 15 runs (132 to 133 atoms): 33 to 256 s each on 8 vCPUs (AMD EPYC, AMD EPYC 9755).", "single points in HSE06, then DD-PBE0, with the search for lower states, in our DFT code, 3 runs (132 atoms): 12 to 15 s each on one H200.", "relaxations at each charge, in r²SCAN at the searches' cutoff, in our DFT code, 3 runs (133 atoms): 2,038 to 3,288 s each on 4 vCPUs (AMD EPYC 9755).", "relaxations of the film with the guest taken out, in r²SCAN at the searches' cutoff, in our DFT code, 11 runs (132 atoms): 64 to 933 s each on 4 vCPUs (AMD EPYC, AMD EPYC 9755).", "single points in r²SCAN, with the search for lower states, in our DFT code, 10 runs (132 atoms): 39 to 358 s each on 8 vCPUs (AMD EPYC 9755).", "single points in HSE06, then DD-PBE0, with the search for lower states, in our DFT code, 12 runs (133 atoms): 24 to 38 s each on one H100.", "the free atom in r²SCAN, in our DFT code (1 atoms): 245 s on 8 vCPUs (AMD EPYC).", "the free atom in r²SCAN+rVV10, in our DFT code (1 atoms): 95 s on 8 vCPUs (AMD EPYC).", "the free atom in PBEsol, in our DFT code (1 atoms): 60 s on 8 vCPUs (AMD EPYC).", "the free atom in HSE06, in our DFT code (1 atoms): 80 s on 8 vCPUs (AMD EPYC).", "the free atom in DD-PBE0, in our DFT code (1 atoms): 128 s on 8 vCPUs (AMD EPYC 9755).", "the guest's own crystal, relaxed in r²SCAN, in our DFT code (2 atoms): 14 s on 8 vCPUs (AMD EPYC).", "the guest's own crystal, relaxed in r²SCAN+rVV10, in our DFT code (2 atoms): 18 s on 8 vCPUs (AMD EPYC).", "the guest's own crystal, relaxed in PBEsol, in our DFT code (2 atoms): 10 s on 8 vCPUs (AMD EPYC)."]}